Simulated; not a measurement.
{"formula": "La8Zn2Ge", "space_group": "C2/m", "property": "orbital make-up of the electronic states", "method": {"name": "r²SCAN, with Löwdin's projections of the states", "program": "our DFT code", "known_error": "In our tests on 61 crystals, our DFT code and VASP agreed within 0.05 eV on a centre and 1 point on a share nine times in ten, but another choice of orbitals often changes a share by 10 to 60% of itself, and typically moves a centre by 0.1 eV, or by 0.3 for an early metal's d and 0.7 for a metal's p."}, "notes": ["Our DFT code projects the states on free atoms' orbitals, made orthogonal by Löwdin's method, and our own script averages over energy, so counts and shares are approximate.", "A shell's centre is the mean energy of the middle 80% of its filled states, over all its element's atoms, and its marks are the means around their 10% and 90% points. Its count includes its share of the bonds, so a formally empty shell has one too.", "In our tests against measurement (in arXiv:1505.05245 and arXiv:2007.11150), r²SCAN put the d states of Zn and Cd 1.6 to 3.2 eV too high.", "Energies are from the Fermi level, and states are counted down to −12 eV, or −17 for La 5d, Zn 3d, Ge 4s and Ge 4p. A shell may have gaps between its marks, so its centre is a mean and needn't be a level. Weight in a distant band can pull a mark far out, and the centre too.", "Densities of states are of both spins, and are converged to about 5%, except beside narrow peaks and in dips. Those at the Fermi level are averaged over about 0.1 eV, so beside a steep edge they take in its tail.", "The rest of the states lies in shells that aren't named, such as most elements' outer s, or in no orbital, as between the atoms. Most metals' empty p shells aren't projected on, so their neighbours' counts and shares take in part of that weight.", "The d shell of La is wide enough to take in part of the neighbours' states, so its weight in the filled states and at the Fermi level can be too high.", "The f shell of La is empty in the free atom, so its count is mixed in from other states, and its weight in the filled states and at the Fermi level depends much on the projection."], "values": {"filled_shells": {"La 5d": {"electrons_per_atom": 2.4, "centre_eV": -1.22, "lower_mark_eV": -3.5, "upper_mark_eV": -0.2}, "La 4f": {"electrons_per_atom": 0.1, "centre_eV": -0.82, "lower_mark_eV": -2.7, "upper_mark_eV": -0.1}, "Zn 3d": {"electrons_per_atom": 9.9, "centre_eV": -7.09, "lower_mark_eV": -7.1, "upper_mark_eV": -7.0}, "Ge 4s": {"electrons_per_atom": 1.4, "centre_eV": -8.15, "lower_mark_eV": -8.2, "upper_mark_eV": -7.6}, "Ge 4p": {"electrons_per_atom": 2.8, "centre_eV": -2.1, "lower_mark_eV": -2.6, "upper_mark_eV": -0.8}}, "states_at_the_fermi_level_per_eV_per_atom": 0.98, "mean_states_per_eV_per_atom_in_ranges_from_the_fermi_level": {"−1.5 to 0 eV": 1.05, "−0.3 to 0 eV": 0.99, "0 to 0.3 eV": 1.02, "0 to 1.5 eV": 1.54}, "shares_at_the_fermi_level_percent": {"La 5d": 75, "La 4f": 9, "Ge 4p": 3, "the rest": 13}, "states_at_the_fermi_level_per_eV_per_atom_of_its_element": {"La 5d": 1.01, "La 4f": 0.12, "Zn 3d": 0.017, "Ge 4s": 0.034, "Ge 4p": 0.27}}, "structure": {"cell": {"a": 19.125, "b": 5.219, "c": 7.371, "beta": 112.45}, "sites": [["La", "4i", 0.0882, 0, 0.462], ["La", "4i", 0.1695, 0, 0.9949], ["La", "4i", 0.3005, 0, 0.6685], ["La", "4i", 0.4848, 0, 0.2244], ["Zn", "4i", 0.3322, 0, 0.2913], ["Ge", "2a", 0, 0, 0]], "relaxed_in": "r²SCAN", "starting_structure": "a calculated one from the Alexandria database"}, "ground_state": {"method": "r²SCAN", "program": "our DFT code", "energy_above_hull_meV_per_atom": 63, "magnetic_order": "none"}, "notes_on_the_results": {"notes": ["Within 1.5 eV of the Fermi level the density of states, per eV and atom and averaged over about 0.1 eV, is highest (2.57) at the upper end of that range. Within 1.5 eV of the Fermi level it is lowest (0.88) at −0.40 eV."]}, "run_times": {"this_property": ["Our DFT code, r²SCAN single point with density of states (11 atoms, 245 k-points, 1,690-point k-mesh for the density of states): 1.9 min on 16 vCPUs (AMD EPYC)."]}}